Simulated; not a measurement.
{"formula": "HfS3", "space_group": "P2_1/m", "property": "a calculation that gave no result", "of": {"calculation": "a search for hops in a learned potential", "settings": {"ion": "S", "by": "vacancy", "charge": 0}}, "method": {"name": "a search for hops in a learned potential, for the crystal as relaxed in r²SCAN+rVV10", "program": "UPET 0.3.1, and the DFT code"}, "notes": ["The remaining notes are on the crystal's structure and ground state.", "The gap in r²SCAN+rVV10 is typically 20 to 30% too narrow, by our tests."], "structure": {"cell": {"a": 5.104, "b": 3.596, "c": 8.987, "beta": 97.43}, "sites": [["Hf", "2e", 0.215, 0.25, 0.3453], ["S", "2e", 0.0301, 0.25, 0.8276], ["S", "2e", 0.6232, 0.25, 0.8301], ["S", "2e", 0.7377, 0.25, 0.4467]], "relaxed_in": "r²SCAN+rVV10", "starting_structure": "a calculated one from the Materials Project"}, "ground_state": {"method": "r²SCAN+rVV10", "program": "dft", "energy_above_hull_meV_per_atom": 0, "magnetic_order": "none"}, "notes_on_the_results": {"notes": ["No barrier is given for S by vacancies in a neutral cell, since the search in the learned potential failed to reach the saddle of a hop that may decide the barrier, and a second search, in PET-OMat, gave no sound path either. So DFT had no sound path to calculate. The search ran in the learned potential PET-MAD, in a supercell of 48 atoms that repeats every 9.7 Å, with the crystal's lattice held. The vacancy and its saddles were then relaxed again in a cell of 288 atoms (18.7 Å), whose energies are given. The potential has no notion of charge. The vacancy is split, with one S between two empty sites, S1 and S2, that lie 2.08 Å apart (that S has 2 Hf at 2.44 Å and 12 S at 3.48 to 4.03 Å). It is 2.67 eV higher at S3. A plain vacancy at S1 or S2 isn't stable. Energies are counted from the vacancy's lowest form. The vacancy's lowest hops are one from the split form on S1/S2 to the split form on S1/S2, in which 3 atoms move together, by 3.63, 1.02 and 1.02 Å, with its saddle at 2.00 eV; one from the split form on S1/S2 to the split form on S1/S2, in which 3 atoms move together, by 3.02, 1.06 and 1.02 Å, at 2.08 eV; one from the split form on S1/S2 to the split form on S1/S2, in which 3 atoms move together, by 3.60, 1.02 and 1.02 Å, at 2.46 eV in the smaller cell; one from the split form on S1/S2 to the split form on S1/S2, in which 4 atoms move together, by 3.60, 3.02, 1.06 and 1.02 Å, at 2.71 eV; another from the split form on S1/S2 to the split form on S1/S2, in which 4 atoms move together, by 3.60, 3.02, 1.06 and 1.02 Å, at 2.77 eV. A saddle that is given only for the smaller cell couldn't be followed into the larger. Of 36 candidate hops, 15 were followed to a saddle, and 6 of those proved to be several hops in a row. As the potential relaxes them, without DFT, the hops that it followed to a saddle cross the crystal along b at 2.00 eV, which is at best an upper limit. That figure doesn't count as a value. Halfway along, and roughly relaxed by the potential in the smaller cell, one hop whose saddle wasn't reached lies at 1.78 eV. The search broke down there, so that is no result. Its band had its highest image at 6.34 eV when given up, which is no result either. The search was then repeated with PET-OMat as the potential. As the potential relaxes them, without DFT, the hops that it followed to a saddle cross the crystal along b at 1.82 eV, which is at best an upper limit. That figure doesn't count as a value. Halfway along, and roughly relaxed by the potential in the smaller cell, one hop whose saddle wasn't reached lies at 1.65 eV. The search broke down there, so that is no result. Its band had its highest image at 4.31 eV when given up, which is no result either. Every barrier, place, length and energy here, but the perfect crystal's, comes from structures that the learned potential relaxed and DFT didn't. Fixed settings of the search for hops, unless a run says otherwise: BFGS relaxes the defect's forms to 0.015 eV/Å or for 150 steps, whichever comes first. A band starts with 5 to 9 images between its ends, and has springs of 1 eV/Å² and the improved tangent. FIRE moves it to 0.3 eV/Å or for 25 steps, and then, with its top image climbing and looser limits for the others, to 0.04 eV/Å or for 80 steps. A band that passes a resting place is split there. A top image that hasn't settled is then moved on its own, by BFGS. A hop is given up if its ends relax to other places, if over 0.12 eV/Å is left on its top image, or if an atom jumps over 2.2 Å between images. In a larger cell BFGS relaxes each form and saddle to 0.01 eV/Å or for 110 steps, with a saddle kept from moving along its band. Any band still running 120 minutes into the search is stopped, and so is any relaxation at 180 minutes. Within one search, any second potential only recalculates the energies, with no atom moved, and its figures aren't given here."]}, "run_times": {"this_calculation": ["The learned potential PET-MAD, relaxations and nudged elastic bands for a vacancy's hops (47 atoms, at least 15 paths, minima and saddles relaxed again with 287 atoms): 53 min on 16 vCPUs (AMD EPYC).", "The learned potential PET-OMat, relaxations and nudged elastic bands for a vacancy's hops (47 atoms, at least 20 paths, minima and saddles relaxed again with 287 atoms): 29 min on 16 vCPUs (AMD EPYC).", "Together these used 22 vCPU-hours."]}}